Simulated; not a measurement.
{"formula": "CuAsTeO6", "space_group": "P-31c", "property": "relaxed structure and formation energy", "method": {"name": "r²SCAN", "program": "dft", "known_error": "On oxides and halides in our tests, it missed measured formation enthalpies by 0.07 eV per atom and volumes by 1% on average. Its competing phases and elements may have used any of our builds. Put on one zero, their energies agreed within 0.13 meV per atom in nine of ten, but about one magnetic run in fifty ended in another state."}, "notes": ["A learned potential took the relaxation's first steps, and DFT finished it. No distortion of lower symmetry was looked for, except any that an order of spins or orbitals brings, so the crystal may be unstable against one.", "The values with spin–orbit coupling rest on a further run, with no atom moved. All the others leave it out.", "The hull is built from a list of measured and predicted phases of these elements, in the same method. Most of those were relaxed by a learned potential and then loosely by DFT, which in a few left the potential's cell as it was.", "In our tests the cohesive energies of 22 transition metals missed by 0.4 eV per atom on average, and a compound carries its elements' errors in proportion.", "Our list of phases has no other structure of this formula, so none was compared.", "r²SCAN binds monovalent Cu in oxides too weakly against divalent Cu and the metal, by about 0.1 eV for each Cu atom in our test against measurement. So it makes Cu₂O unstable against CuO and Cu, though the real one is stable.", "r²SCAN puts Cu's and Ag's filled d levels too high, so such a compound's gap is typically 0.8 to 1.5 eV too narrow, and can close."], "caution": "Some of these results are doubtful; see the notes after them.", "values": {"formation_energy_eV_per_atom": -0.959, "energy_above_hull_meV_per_atom": 108, "cohesive_energy_eV_per_atom": 3.86, "band_gap_eV": 0.0, "states_at_fermi_level_per_eV_per_atom": 0.2, "unenhanced_sommerfeld_coefficient_mJ_per_K2_per_mol_of_atoms": 0.47, "density_g_per_cm3": 5.92, "volume_Å3_per_atom": 11.29, "magnetic_order": "none", "formation_energy_with_spin_orbit_eV_per_atom": -0.951, "band_gap_with_spin_orbit_eV": 0.0, "states_at_fermi_level_with_spin_orbit_per_eV_per_atom": 0.21, "dimensions_of_bonding": 3, "is_polar": false, "nearest_neighbours_Å": {"As–O": 1.86, "Te–O": 1.96, "Cu–O": 2.24}, "neighbours": {"Cu": "6 O at 2.24 Å [CuO₆ octahedron]", "As": "6 O at 1.86 Å [AsO₆ octahedron, angles 84 to 93°]", "Te": "6 O at 1.96 Å [TeO₆ octahedron, angles 79 to 94°]", "O": "1 As at 1.86 Å, 1 Te at 1.96 Å (As–O–Te 98°) and 1 Cu at 2.24 Å"}, "lowest_mixture_of_other_formulas": [{"formula": "Te2O5", "space_group": "P2_1", "share_of_atoms": 0.389, "formation_energy_eV_per_atom": -1.001, "structure_is_from": "the Materials Project"}, {"formula": "Cu3(AsO4)2", "space_group": "P-1", "share_of_atoms": 0.361, "formation_energy_eV_per_atom": -1.077, "structure_is_from": "the Materials Project"}, {"formula": "CuAs2O6", "space_group": "C2/m", "share_of_atoms": 0.25, "formation_energy_eV_per_atom": -1.157, "structure_is_from": "Alexandria"}], "energy_above_that_mixture_meV_per_atom": 108}, "structure": {"cell": {"a": 5.013, "c": 9.336}, "sites": [["Cu", "2b", 0, 0, 0], ["As", "2c", "1/3", "2/3", 0.25], ["Te", "2d", "2/3", "1/3", 0.25], ["O", "12i", 0.0147, 0.3721, 0.1381]], "relaxed_in": "r²SCAN", "before_relaxation": {"source": "a calculated one from the Alexandria database", "space_group": "P-31c", "cell": {"a": 5.089, "c": 9.431}, "sites": [["Cu", "2b", 0, 0, 0], ["As", "2c", "1/3", "2/3", 0.25], ["Te", "2d", "2/3", "1/3", 0.25], ["O", "12i", 0.0143, 0.3699, 0.1372]]}}, "notes_on_the_results": {"notes": ["The states at the Fermi level are averaged over about 0.1 eV. Its bands overlap so little that this average may be what gives it most of them, so they and the Sommerfeld coefficient are only rough.", "In a separate calculation of its elastic constants at 0 K, a strain lowered the structure's energy, so it came out mechanically unstable. These values are for it undistorted.", "Through its 6 O, Cu shares corners with 6 As and 6 Te. Through its 6 O, As shares edges with 3 Te, and corners with 6 Cu. Through its 6 O, Te shares edges with 3 As, and corners with 6 Cu.", "The formation energy is relative to fcc Cu, black As (not its usual form), trigonal Te and O₂ molecules.", "No lower state came from starting with parallel or opposed spins.", "It has no gap, as the valence and conduction bands overlap, by at least 0.12 eV.", "With spin–orbit coupling it has no gap, as the valence and conduction bands overlap by at least 0.11 eV. Without it there is none, as they overlap by at least 0.12 eV. The two overlaps come from different k-points, so a change in them needn't all be the coupling's."]}, "run_times": {"relaxation_and_ground_state": ["The learned potential PET-MAD, first guess at the structure, which DFT may not use (18 atoms): 13 s on 4 vCPUs (AMD EPYC).", "r²SCAN single point, 3 runs (18 atoms): from 12 s (196 k-points, light settings) to 15 s (48 k-points, spin-polarised) on 4 vCPUs (AMD EPYC), summing to 39 s.", "r²SCAN single point, 7 runs: from 7 s (18 atoms, 196 k-points, spin-polarised, light settings) to 24 s (36 atoms, 96 k-points, spin-polarised, light settings) on 16 vCPUs (AMD EPYC), summing to 1.7 min.", "r²SCAN relaxation (18 atoms, 256 k-points, 6 steps): 14 s on 16 vCPUs (AMD EPYC).", "r²SCAN single point with band energies, 4 runs (18 atoms, 320 k-points): from 8 s (bands at 12 k-points) to 25 s (bands at 441 k-points) on 16 vCPUs (AMD EPYC), summing to 58 s.", "r²SCAN single point with density of states (18 atoms, 108 k-points, 864-point k-mesh for the density of states): 11 s on 16 vCPUs (AMD EPYC).", "r²SCAN+SOC single point with density of states (18 atoms, 108 k-points, 864-point k-mesh for the density of states): 27 s on 16 vCPUs (AMD EPYC).", "r²SCAN+SOC single point with band energies (18 atoms, 108 k-points, bands at 11 k-points): 13 s on 16 vCPUs (AMD EPYC).", "Together these used 63 vCPU-minutes."]}}